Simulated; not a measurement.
{"formula": "TlCoInF6", "space_group": "C2/m", "property": "band gap", "method": {"name": "HSE06, without phonons or spin–orbit coupling, but for the values that name the coupling", "program": "dft", "known_error": "In our tests on 44 magnetic insulators of 3d metals, HSE06 missed the measured gap, mostly an edge of absorption, by 0.7 eV on average, and was usually too wide."}, "notes": ["Excitations within a partly filled d shell can absorb light far below this gap.", "That is with the moments along c, and is only an estimate, since a magnet's band edges may be other states in the two methods.", "Coordinates of k are in the reciprocal axes of the conventional cell.", "The remaining notes are on the crystal's structure and ground state.", "r²SCAN+U can choose the wrong magnetic order, or give one to a crystal that really has none.", "With a U, an order of the d orbitals can distort a crystal far more than it really does."], "values": {"band_gap_eV": 3.87, "gap_type": "indirect, but nearly direct", "valence_top_at": "zone-boundary point k = (0, 0, 0.5)", "conduction_bottom_at": "zone-boundary point k = (1, 0, 0)", "least_direct_gap_eV": 3.9, "least_direct_gap_at": "zone-boundary point k = (1, 0, 0)", "band_gap_with_spin_orbit_eV": 3.61, "sizes_of_the_largest_moments_within_atomic_spheres_μB": {"Co": 2.62}}, "structure": {"cell": {"a": 13.405, "b": 7.431, "c": 7.757, "beta": 125.29}, "sites": [["Tl", "4i", 0.4612, 0, 0.7136], ["Co", "4e", 0.25, 0.25, 0], ["In", "2a", 0, 0, 0], ["In", "2c", 0, 0, 0.5], ["F", "4i", 0.0742, 0, 0.3242], ["F", "4i", 0.3089, 0, 0.0528], ["F", "8j", 0.1153, 0.2083, 0.6851], ["F", "8j", 0.116, 0.2081, 0.0483]], "relaxed_in": "r²SCAN+U (U = 2.3 eV on Co)", "starting_structure": "a calculated one from the Alexandria database"}, "ground_state": {"method": "r²SCAN+U", "program": "dft", "energy_above_hull_meV_per_atom": 30, "band_gap_eV": 3.14, "band_gap_with_spin_orbit_eV": 2.87, "magnetic_order": "antiferromagnetic"}, "notes_on_the_results": {"notes": ["The gap with spin–orbit coupling is HSE06's, less the 0.26 eV that the coupling takes from the gap in r²SCAN+U on this structure.", "The remaining notes are on the crystal's structure and ground state.", "The crystal's relaxation began in space group Imma with 18 atoms in the primitive cell, and didn't keep that symmetry."]}, "run_times": {"this_property": ["HSE06 single point with band energies (18 atoms, 16 k-points, bands at 3 k-points, spin-polarised): 42 s on 16 vCPUs (AMD EPYC)."]}}